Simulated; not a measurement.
{"material": "Si₀.₅Ge₀.₅/Si₀.₈₇₅Ge₀.₁₂₅ on Si₀.₅Ge₀.₅(001)", "family": "junctions of silicon, germanium and tin", "design": {"substrate": "Si0.5Ge0.5", "face": "001", "first": "Si0.5Ge0.5", "second": "Si0.875Ge0.125"}, "junction": "Si₀.₅Ge₀.₅/Si₀.₈₇₅Ge₀.₁₂₅ on Si₀.₅Ge₀.₅(001)", "substrate": "Si0.5Ge0.5", "face": "001", "method": "VASP. Each layer is strained to the substrate's lattice and relaxed in r²SCAN+rVV10. Its band edges are HSE06's, plus the shift that spin–orbit coupling gives the valence edge in r²SCAN. A superlattice of the two, relaxed in r²SCAN, lines them up. An alloy's conduction edge is the centre of its lowest unfolded valley. Its valence edge comes from the centre of its cell's three top levels, split again by the standard three-band formula, with its parents' calculated splitting under this strain and the cell's own strength of spin–orbit coupling.", "check_against_measurements": {"summary": "Against 19 measured junctions on (001), the barrier for holes missed by 0.10 eV on average, which passed narrowly. Most were measured by only one laboratory each, 17 have pure silicon as one side, and only three differ in tin, by up to 10%. The four barriers for electrons all join silicon to alloys with at most 35% germanium, so those in germanium-rich or tin alloys are unchecked, as are junctions of germanium with its tin alloys, the (110) face and the gaps.", "properties": {"barrier for holes": {"bar": "met", "least_change_taken_as_resolved": "0.2 eV"}, "barrier for electrons": {"bar": "missed, with only four measured junctions against the six needed, though those were 0.05 eV off on average", "least_change_taken_as_resolved": "0.2 eV"}}}, "limits": "The atoms are at rest and the interfaces abrupt. Each layer is taken as coherent and uniform, whether or not it could be grown so. This method's gaps are mostly too small, by up to about 0.3 eV in cubic III–V compounds, 0.5 in cubic II–VI ones and 0.9 in ZnO, so it can close a narrow gap that is really open. Against the centre of the top levels in cells of 256 atoms, in r²SCAN without spin–orbit coupling, an alloy's valence edge was mostly within 0.04 eV, but up to 0.12 too low in alloys of very unlike anions, whose highest, partly localised level lay up to 0.18 above it. The small cell also mixes the valleys, so the conduction edge can lie 0.3 eV above the cell's lowest level, and is then uncertain by about 0.1.", "definition": "A barrier is the step in energy that a carrier meets in passing from the first layer into the second, as the mean of the superlattice's two interfaces. For electrons it is the second layer's conduction edge less the first's, and for holes the first layer's valence edge less the second's.", "barriers_eV": {"HSE06": {"electrons": -0.341, "holes": 0.153}, "HSE06 with spin–orbit coupling": {"electrons": -0.341, "holes": 0.205}}, "alignment_as_calculated": "of type II, with electrons in the second layer and holes in the first, whose edges lie 0.63 eV apart", "first_layer": {"material": "Si0.5Ge0.5", "cell": "one special quasirandom structure of 32 atoms", "unstrained_a_by_Vegards_law_A": 5.541, "mean_strain_in_plane_percent": 0.0, "strain_along_growth_axis_percent": -0.26, "mean_tensile_stress_in_plane_GPa": 0.2, "mean_bond_lengths_A": {"Ge–Ge": 2.439, "Si–Ge": 2.396, "Si–Si": 2.359}, "band_gap_eV": {"HSE06": 1.027, "HSE06 with spin–orbit coupling": 0.968}, "HSE06_valleys_above_conduction_edge_eV": {"Δ": [0.06, 0.06, 0.0], "X": [0.2, 0.2, 0.13], "L": [0.46, 0.46, 0.46, 0.46], "Γ": [1.49]}, "splitting_of_top_two_valence_bands_from_its_parents_under_this_strain_eV": 0.0, "small_cells_own_highest_level_above_the_valence_edge_eV": 0.003, "structure_before_relaxing": {"cell_A": [[7.836, 0.0, 0.0], [0.0, 7.836, 0.0], [0.0, 0.0, 11.082]], "symbols": ["Ge", "Si", "Ge", "Ge", "Ge", "Ge", "Si", "Ge", "Si", "Si", "Si", "Ge", "Si", "Ge", "Ge", "Ge", "Ge", "Si", "Si", "Si", "Ge", "Ge", "Ge", "Si", "Si", "Si", "Ge", "Si", "Si", "Ge", "Si", "Si"], "positions_A": [[0.0, 0.0, 0.693], [1.959, 0.0, 2.078], [1.959, 1.959, 3.463], [0.0, 1.959, 4.848], [0.0, 0.0, 6.234], [1.959, 0.0, 7.619], [1.959, 1.959, 9.004], [0.0, 1.959, 10.389], [0.0, 3.918, 0.693], [1.959, 3.918, 2.078], [1.959, 5.877, 3.463], [0.0, 5.877, 4.848], [0.0, 3.918, 6.234], [1.959, 3.918, 7.619], [1.959, 5.877, 9.004], [0.0, 5.877, 10.389], [3.918, 0.0, 0.693], [5.877, 0.0, 2.078], [5.877, 1.959, 3.463], [3.918, 1.959, 4.848], [3.918, 0.0, 6.234], [5.877, 0.0, 7.619], [5.877, 1.959, 9.004], [3.918, 1.959, 10.389], [3.918, 3.918, 0.693], [5.877, 3.918, 2.078], [5.877, 5.877, 3.463], [3.918, 5.877, 4.848], [3.918, 3.918, 6.234], [5.877, 3.918, 7.619], [5.877, 5.877, 9.004], [3.918, 5.877, 10.389]]}, "structure_after_relaxing": {"cell_A": [[7.836, 0.0, 0.0], [0.0, 7.836, 0.0], [0.0, 0.0, 11.053]], "symbols": ["Ge", "Si", "Ge", "Ge", "Ge", "Ge", "Si", "Ge", "Si", "Si", "Si", "Ge", "Si", "Ge", "Ge", "Ge", "Ge", "Si", "Si", "Si", "Ge", "Ge", "Ge", "Si", "Si", "Si", "Ge", "Si", "Si", "Ge", "Si", "Si"], "positions_A": [[0.0, -0.0, 0.748], [1.976, -0.028, 2.099], [1.989, 1.974, 3.428], [-0.031, 1.99, 4.814], [-0.0, 0.0, 6.221], [1.977, 0.031, 7.628], [1.989, 1.977, 9.006], [0.031, 1.989, 10.385], [0.0, 3.918, 0.743], [1.973, 3.946, 2.046], [1.99, 5.862, 3.428], [0.031, 5.846, 4.814], [-0.0, 3.918, 6.218], [1.974, 3.888, 7.569], [1.989, 5.86, 9.006], [-0.031, 5.847, 10.385], [3.918, 0.0, 0.689], [5.86, 0.028, 2.099], [5.847, 1.974, 3.428], [3.946, 1.989, 4.813], [3.918, -0.0, 6.162], [5.859, -0.031, 7.628], [5.848, 1.976, 9.006], [3.89, 1.989, 10.383], [3.918, 3.918, 0.689], [5.863, 3.89, 2.046], [5.847, 5.862, 3.428], [3.89, 5.847, 4.813], [3.918, 3.918, 6.164], [5.862, 3.948, 7.569], [5.847, 5.859, 9.006], [3.946, 5.847, 10.383]]}}, "second_layer": {"material": "Si0.875Ge0.125", "cell": "one special quasirandom structure of 32 atoms", "unstrained_a_by_Vegards_law_A": 5.459, "mean_strain_in_plane_percent": 1.5, "strain_along_growth_axis_percent": -1.26, "mean_tensile_stress_in_plane_GPa": 2.7, "mean_bond_lengths_A": {"Ge–Ge": 2.443, "Si–Ge": 2.403, "Si–Si": 2.37}, "band_gap_eV": {"HSE06": 0.84, "HSE06 with spin–orbit coupling": 0.833}, "HSE06_valleys_above_conduction_edge_eV": {"Δ": [0.25, 0.26, 0.0], "X": [0.35, 0.38, 0.13], "L": [0.97, 0.97, 0.98, 0.97], "Γ": [2.2]}, "splitting_of_top_two_valence_bands_from_its_parents_under_this_strain_eV": 0.17, "small_cells_own_highest_level_above_the_valence_edge_eV": 0.004, "structure_before_relaxing": {"cell_A": [[7.836, 0.0, 0.0], [0.0, 7.836, 0.0], [0.0, 0.0, 10.766]], "symbols": ["Si", "Si", "Si", "Si", "Si", "Si", "Si", "Si", "Si", "Si", "Si", "Si", "Si", "Si", "Si", "Si", "Si", "Si", "Si", "Ge", "Si", "Ge", "Si", "Ge", "Si", "Si", "Si", "Si", "Si", "Si", "Ge", "Si"], "positions_A": [[0.0, 0.0, 0.673], [1.959, 0.0, 2.019], [1.959, 1.959, 3.364], [0.0, 1.959, 4.71], [0.0, 0.0, 6.056], [1.959, 0.0, 7.402], [1.959, 1.959, 8.747], [0.0, 1.959, 10.093], [0.0, 3.918, 0.673], [1.959, 3.918, 2.019], [1.959, 5.877, 3.364], [0.0, 5.877, 4.71], [0.0, 3.918, 6.056], [1.959, 3.918, 7.402], [1.959, 5.877, 8.747], [0.0, 5.877, 10.093], [3.918, 0.0, 0.673], [5.877, 0.0, 2.019], [5.877, 1.959, 3.364], [3.918, 1.959, 4.71], [3.918, 0.0, 6.056], [5.877, 0.0, 7.402], [5.877, 1.959, 8.747], [3.918, 1.959, 10.093], [3.918, 3.918, 0.673], [5.877, 3.918, 2.019], [5.877, 5.877, 3.364], [3.918, 5.877, 4.71], [3.918, 3.918, 6.056], [5.877, 3.918, 7.402], [5.877, 5.877, 8.747], [3.918, 5.877, 10.093]]}, "structure_after_relaxing": {"cell_A": [[7.836, 0.0, 0.0], [0.0, 7.836, 0.0], [0.0, 0.0, 10.781]], "symbols": ["Si", "Si", "Si", "Si", "Si", "Si", "Si", "Si", "Si", "Si", "Si", "Si", "Si", "Si", "Si", "Si", "Si", "Si", "Si", "Ge", "Si", "Ge", "Si", "Ge", "Si", "Si", "Si", "Si", "Si", "Si", "Ge", "Si"], "positions_A": [[0.004, -0.0, 0.672], [1.952, -0.004, 2.026], [1.935, 1.962, 3.343], [0.007, 1.962, 4.705], [0.029, -0.001, 6.033], [1.952, -0.007, 7.411], [1.935, 1.96, 8.738], [0.004, 1.963, 10.109], [0.008, 3.919, 0.678], [1.952, 3.922, 2.027], [1.955, 5.874, 3.37], [0.004, 5.873, 4.712], [0.004, 3.918, 6.054], [1.952, 3.924, 7.412], [1.955, 5.876, 8.765], [0.028, 5.874, 10.132], [3.914, -0.02, 0.699], [5.884, -0.007, 2.021], [5.901, 1.959, 3.348], [3.911, 1.962, 4.706], [3.89, -0.021, 6.059], [5.885, 0.018, 7.39], [5.901, 1.984, 8.758], [3.914, 1.964, 10.111], [3.911, 3.939, 0.704], [5.884, 3.926, 2.022], [5.881, 5.877, 3.375], [3.914, 5.873, 4.714], [3.914, 3.938, 6.08], [5.884, 3.901, 7.392], [5.881, 5.851, 8.787], [3.89, 5.874, 10.134]]}}, "superlattice_before_relaxing": {"cell_A": [[7.836, 0.0, 0.0], [0.0, 7.836, 0.0], [0.0, 0.0, 32.75]], "symbols": ["Ge", "Si", "Ge", "Ge", "Ge", "Ge", "Si", "Ge", "Si", "Si", "Si", "Ge", "Si", "Ge", "Ge", "Ge", "Ge", "Si", "Si", "Si", "Ge", "Ge", "Ge", "Si", "Si", "Si", "Ge", "Si", "Si", "Ge", "Si", "Si", "Ge", "Si", "Ge", "Ge", "Si", "Si", "Si", "Ge", "Ge", "Si", "Si", "Si", "Si", "Si", "Ge", "Si", "Si", "Si", "Si", "Si", "Si", "Si", "Si", "Si", "Si", "Si", "Si", "Si", "Si", "Si", "Si", "Si", "Si", "Si", "Si", "Ge", "Si", "Ge", "Si", "Ge", "Si", "Si", "Si", "Si", "Si", "Si", "Ge", "Si", "Si", "Si", "Si", "Si", "Si", "Si", "Si", "Si", "Si", "Si", "Si", "Ge", "Si", "Si", "Si", "Si"], "positions_A": [[0.0, 7.836, 0.748], [1.976, 7.808, 2.099], [1.989, 1.974, 3.428], [7.806, 1.99, 4.814], [7.836, 0.0, 6.221], [1.977, 0.031, 7.628], [1.989, 1.977, 9.006], [0.031, 1.989, 10.385], [0.0, 3.918, 0.743], [1.973, 3.946, 2.046], [1.99, 5.862, 3.428], [0.031, 5.846, 4.814], [0.0, 3.918, 6.218], [1.974, 3.888, 7.569], [1.989, 5.86, 9.006], [7.805, 5.847, 10.385], [3.918, 0.0, 0.689], [5.86, 0.028, 2.099], [5.847, 1.974, 3.428], [3.946, 1.989, 4.813], [3.918, 0.0, 6.162], [5.859, 7.806, 7.628], [5.848, 1.976, 9.006], [3.89, 1.989, 10.383], [3.918, 3.918, 0.689], [5.863, 3.89, 2.046], [5.847, 5.862, 3.428], [3.89, 5.847, 4.813], [3.918, 3.918, 6.164], [5.862, 3.948, 7.569], [5.847, 5.859, 9.006], [3.946, 5.847, 10.383], [0.0, 7.836, 11.801], [1.976, 7.808, 13.152], [1.989, 1.974, 14.48], [7.806, 1.99, 15.867], [0.0, 3.918, 11.795], [1.973, 3.946, 13.099], [1.99, 5.862, 14.481], [0.031, 5.846, 15.867], [3.918, 0.0, 11.742], [5.86, 0.028, 13.152], [5.847, 1.974, 14.481], [3.946, 1.989, 15.866], [3.918, 3.918, 11.742], [5.863, 3.89, 13.099], [5.847, 5.862, 14.48], [3.89, 5.847, 15.866], [0.004, 7.836, 17.251], [1.952, 7.833, 18.605], [1.935, 1.962, 19.922], [0.007, 1.962, 21.284], [0.029, 7.835, 22.612], [1.952, 7.829, 23.991], [1.935, 1.96, 25.317], [0.004, 1.963, 26.688], [0.008, 3.919, 17.257], [1.952, 3.922, 18.606], [1.955, 5.874, 19.949], [0.004, 5.873, 21.291], [0.004, 3.918, 22.633], [1.952, 3.924, 23.991], [1.955, 5.876, 25.344], [0.028, 5.874, 26.711], [3.914, 7.816, 17.278], [5.884, 7.829, 18.6], [5.901, 1.959, 19.928], [3.911, 1.962, 21.285], [3.89, 7.816, 22.639], [5.885, 0.018, 23.969], [5.901, 1.984, 25.337], [3.914, 1.964, 26.69], [3.911, 3.939, 17.284], [5.884, 3.926, 18.601], [5.881, 5.877, 19.955], [3.914, 5.873, 21.293], [3.914, 3.938, 22.659], [5.884, 3.901, 23.972], [5.881, 5.851, 25.366], [3.89, 5.874, 26.713], [0.004, 7.836, 28.032], [1.952, 7.833, 29.386], [1.935, 1.962, 30.703], [0.007, 1.962, 32.064], [0.008, 3.919, 28.038], [1.952, 3.922, 29.387], [1.955, 5.874, 30.73], [0.004, 5.873, 32.072], [3.914, 7.816, 28.058], [5.884, 7.829, 29.38], [5.901, 1.959, 30.708], [3.911, 1.962, 32.066], [3.911, 3.939, 28.064], [5.884, 3.926, 29.381], [5.881, 5.877, 30.735], [3.914, 5.873, 32.074]]}, "superlattice_after_relaxing": {"cell_A": [[7.836, 0.0, 0.0], [0.0, 7.836, 0.0], [0.0, 0.0, 32.75]], "symbols": ["Ge", "Si", "Ge", "Ge", "Ge", "Ge", "Si", "Ge", "Si", "Si", "Si", "Ge", "Si", "Ge", "Ge", "Ge", "Ge", "Si", "Si", "Si", "Ge", "Ge", "Ge", "Si", "Si", "Si", "Ge", "Si", "Si", "Ge", "Si", "Si", "Ge", "Si", "Ge", "Ge", "Si", "Si", "Si", "Ge", "Ge", "Si", "Si", "Si", "Si", "Si", "Ge", "Si", "Si", "Si", "Si", "Si", "Si", "Si", "Si", "Si", "Si", "Si", "Si", "Si", "Si", "Si", "Si", "Si", "Si", "Si", "Si", "Ge", "Si", "Ge", "Si", "Ge", "Si", "Si", "Si", "Si", "Si", "Si", "Ge", "Si", "Si", "Si", "Si", "Si", "Si", "Si", "Si", "Si", "Si", "Si", "Si", "Ge", "Si", "Si", "Si", "Si"], "positions_A": [[-0.002, 7.838, 0.708], [1.963, 7.811, 2.089], [1.984, 1.976, 3.417], [7.803, 1.992, 4.81], [7.836, 0.003, 6.224], [1.978, 0.032, 7.633], [1.991, 1.979, 9.015], [0.032, 1.993, 10.397], [-0.002, 3.918, 0.69], [1.963, 3.945, 2.027], [1.978, 5.861, 3.415], [0.034, 5.846, 4.821], [0.0, 3.916, 6.22], [1.976, 3.886, 7.57], [1.99, 5.858, 9.014], [7.805, 5.843, 10.397], [3.92, -0.028, 0.71], [5.873, 0.018, 2.093], [5.851, 1.977, 3.408], [3.948, 1.99, 4.798], [3.918, 0.001, 6.156], [5.858, 7.805, 7.633], [5.846, 1.978, 9.015], [3.89, 1.992, 10.395], [3.92, 3.945, 0.693], [5.873, 3.901, 2.03], [5.858, 5.861, 3.429], [3.887, 5.847, 4.799], [3.918, 3.918, 6.156], [5.86, 3.949, 7.57], [5.845, 5.857, 9.014], [3.946, 5.844, 10.395], [0.001, 7.836, 11.811], [1.979, 7.807, 13.162], [1.991, 1.965, 14.499], [7.81, 1.962, 15.893], [0.0, 3.918, 11.819], [1.976, 3.947, 13.127], [1.994, 5.87, 14.506], [0.022, 5.873, 15.879], [3.918, 0.001, 11.749], [5.858, 0.031, 13.159], [5.845, 1.965, 14.507], [3.942, 1.963, 15.9], [3.918, 3.917, 11.762], [5.86, 3.886, 13.125], [5.842, 5.871, 14.491], [3.898, 5.873, 15.899], [-0.001, 7.829, 17.265], [1.963, 7.835, 18.586], [1.939, 1.963, 19.907], [0.009, 1.962, 21.269], [0.03, 7.834, 22.599], [1.951, 7.829, 23.984], [1.934, 1.958, 25.313], [0.006, 1.962, 26.686], [-0.003, 3.925, 17.27], [1.962, 3.919, 18.581], [1.965, 5.872, 19.929], [0.007, 5.873, 21.27], [0.005, 3.919, 22.621], [1.951, 3.924, 23.987], [1.954, 5.878, 25.341], [0.03, 5.875, 26.71], [3.92, 7.836, 17.236], [5.874, 7.826, 18.592], [5.897, 1.958, 19.919], [3.909, 1.962, 21.28], [3.888, 7.816, 22.634], [5.886, 0.018, 23.962], [5.902, 1.983, 25.334], [3.913, 1.962, 26.69], [3.922, 3.918, 17.241], [5.874, 3.927, 18.597], [5.871, 5.878, 19.949], [3.911, 5.873, 21.291], [3.913, 3.937, 22.655], [5.886, 3.901, 23.966], [5.881, 5.851, 25.365], [3.888, 5.875, 26.714], [0.005, 7.836, 28.035], [1.949, 7.832, 29.396], [1.931, 1.963, 30.716], [0.001, 1.981, 32.077], [0.011, 3.919, 28.034], [1.948, 3.921, 29.394], [1.95, 5.873, 30.744], [-0.007, 5.856, 32.085], [3.913, 7.816, 28.066], [5.887, 7.83, 29.386], [5.904, 1.965, 30.709], [3.916, 1.983, 32.065], [3.907, 3.939, 28.066], [5.888, 3.924, 29.373], [5.886, 5.871, 30.729], [3.924, 5.855, 32.063]]}, "run_times": ["r²SCAN+rVV10 relaxation of a strained layer in VASP, 2 runs (32 atoms): 689 to 937 s each on 16 vCPUs (AMD EPYC).", "r²SCAN and HSE06 levels of a strained layer in VASP, 2 runs (32 atoms): 728 to 923 s each on 16 vCPUs (AMD EPYC).", "r²SCAN levels of a strained layer, without and with spin–orbit coupling, in VASP, 2 runs (32 atoms): 312 to 814 s each on 16 vCPUs (AMD EPYC, Intel Xeon).", "r²SCAN relaxation of the superlattice in VASP (96 atoms): 996 s on 60 vCPUs (Intel Xeon)."]}